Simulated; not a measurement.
{"formula": "Ag6(PF6)F6", "space_group": "R-3", "property": "Bader charges", "method": {"name": "r²SCAN, with Bader's analysis of the density", "program": "our DFT code", "known_error": "In our tests on over 100 crystals, our DFT code's and VASP's mean charges of an element differed by 0.01 e in the median, and by about 0.3 e at most, in perchlorates, where our DFT code's match a calculation with all the electrons."}, "notes": ["Sites are numbered by element in the order of the structure's list, and are given only where an element's atoms differ by 0.05 e or more.", "A Bader charge is not an oxidation state: in a salt it's usually smaller, and in an alloy it also counts how the atoms share the space.", "Our own script averages the atoms' charges, and gives any maximum of the density on a bond between two like atoms of a non-metal or metalloid to those atoms.", "Electrons between the atoms, as in an electride, count as an atom's unless the density has a maximum there.", "The remaining notes are on the crystal's structure and ground state.", "Without a U, r²SCAN can turn an insulating oxide or halide with moments into a metal.", "r²SCAN can give a metal moments that are too large, or that the real one lacks, and can choose the wrong order."], "caution": "The crystal's structure or ground state is in some doubt; see the notes after the results.", "structure": {"cell": {"a": 10.162, "c": 9.774}, "sites": [["Ag", "18f", 0.0343, 0.2412, 0.6434], ["P", "3a", 0, 0, 0], ["F", "18f", 0.0174, 0.2319, 0.3926], ["F", "18f", 0.0571, 0.1492, 0.9045]], "relaxed_in": "r²SCAN", "starting_structure": "a calculated one from the Open Quantum Materials Database"}, "values": {"mean_charges_e": {"Ag": 0.88, "P": 3.99, "F": -0.77}, "charges_of_unlike_sites_e": {"F1": -0.71, "F2": -0.83}, "mean_basin_volumes_Å3": {"Ag": 20.5, "P": 2.2, "F": 13.8}}, "ground_state": {"method": "r²SCAN", "program": "our DFT code", "energy_above_hull_meV_per_atom": 36, "magnetic_order": "ferromagnetic", "kind_of_order_is_decided_in_this_method": false}, "notes_on_the_results": {"notes": ["The remaining notes are on the crystal's structure and ground state.", "The magnetic order is undecided, since a rougher run with opposed spins, which are slight within the atomic spheres, ended near or below parallel spins and wasn't followed up.", "The ground state's Fermi level lies about 0.2 eV below a gap of about 1.5 eV, with 1 hole between them for every 19 atoms."]}, "run_times": {"this_property": ["Our DFT code, r²SCAN single point with Bader charges (19 atoms, 320 k-points, spin-polarised): 60 s on 16 vCPUs (AMD EPYC)."]}}